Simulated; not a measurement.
{"formula": "Pd3Pt4Zn", "space_group": "C2/m", "property": "optical response and colour of a metal", "method": {"name": "r²SCAN", "program": "dft", "known_error": "In our tests on 21 metals, its reflectance near 633 nm missed the measured one by 4 percentage points in the median, but by 19 to 28 in copper, TiN and AuAl₂, and in an earlier test by 38 in VN."}, "notes": ["The spectrum is that of independent particles, without local fields or spin–orbit coupling. The free electrons' damping isn't calculated, but taken as 0.1 eV. The transitions between bands are smeared by 0.1 eV, and their lifetimes, which would smooth peaks and dips, are left out.", "A reflectance is a flat surface's at normal incidence, and the colour is that of its mirror reflection in daylight. They and ε are means over polarisations. The film is free-standing and has that mean ε, and the sunlight is AM1.5G. The sphere is far smaller than the wavelength, and a value for a range is a mean over photon energy.", "The lowest plasmon is taken as the first energy at which ε₁ rises through zero with an ε₂ under 2, or under 5 if that zero is sharp. The strongest peak of energy loss can lie far higher. Over 8 eV ε₁ often grazes zero, so the plasmon can be many eV wide, and another zero could have counted. Its energy hasn't been tested against measurement."], "values": {"unscreened_plasma_energy_of_free_electrons_eV": 5.67, "least_unscreened_plasma_energy_over_polarisations_eV": 3.98, "polarisation_of_plasmon_and_onset": "in the direction in which the crystal conducts best", "lowest_plasmon_eV": 23.73, "interband_onset_eV": null, "reflectance_percent": {"450 nm": 64, "550 nm": 70, "633 nm": 72, "650 nm": 73}, "permittivity_at_633_nm": {"ε1": -16, "ε2": 19}, "interband_ε2": {"0.5 eV": 129, "0.75 eV": 60, "1 eV": 42, "1.25 eV": 37, "1.5 eV": 28, "2 eV": 19, "3 eV": 11, "5 eV": 5.1}, "plasmonic_quality_−ε1/ε2_at_633_nm": 0.84, "colour_CIELAB": {"L*": 87, "a*": 0, "b*": 5, "C*": 5}, "sunlight_absorbed_by_an_opaque_piece_percent": 25, "daylight_through_a_10_nm_film_percent": 22, "width_of_hyperbolic_range_eV": 0.0, "absorption_of_a_small_sphere_in_water_um2_per_um3": {"400 to 700 nm": 15, "700 to 1350 nm": 2.6}, "mean_interband_ε2_from_800_to_2500_nm": 51}, "structure": {"cell": {"a": 18.791, "b": 2.762, "c": 4.731, "beta": 103.83}, "sites": [["Pd", "2a", 0, 0, 0], ["Pd", "4i", 0.251, 0, 0.2516], ["Pt", "4i", 0.1202, 0, 0.4692], ["Pt", "4i", 0.3759, 0, 0.0276], ["Zn", "2d", 0, 0.5, 0.5]], "relaxed_in": "r²SCAN", "starting_structure": "a calculated one from the Alexandria database"}, "ground_state": {"method": "r²SCAN", "program": "dft", "energy_above_hull_meV_per_atom": 19, "magnetic_order": "none"}, "notes_on_the_results": {"notes": ["The DFT code found the electrons' ground state again for the spectrum, with its own PAW datasets, at the structure that an earlier build had relaxed. The spectrum's ε₁ includes, at each photon energy, the part from the empty bands above those that are summed, and from the atoms' cores where their datasets allow that.", "The free electrons' plasma energy is 5.67 eV (6.8 along b, 5.9 at 6° from c and 4.0 nearly perpendicular to the bc plane). The plasmon is given for light polarised in the direction in which the crystal conducts best. That polarisation's ε₁ first rises through zero at 5.95 eV, but with an ε₂ of 4.5 that is too damped to count as a plasmon. With such a loss a zero counts only if its width is under a fifth of its energy, and this one's width is more than that energy. The lowest zero that is sharp, or has little loss, is the plasmon at 23.73 eV.", "For light polarised in the direction in which the crystal conducts best, the ε₂ of the transitions between bands is already over 1 at 0.3 eV, the lowest energy that is looked at, so no onset is given. A clear window, in which it stays under 1 just above the plasmon, is looked for only where the plasmon lies under 5 eV.", "At 633 nm, depending on the polarisation, the reflectance runs from 71 to 73%, a contrast of 2 points.", "The absorption of a small sphere of it in water has no strong, clear peak between 0.5 and 5 eV, but rises to 93 μm² per μm³ by 5 eV. The sphere's plasmon needs ε₁ near −3.5 and a small ε₂.", "From 5.96 eV to 6.68 eV, ε₁ is negative for one polarisation and positive for another, and that is the widest of several such stretches. But to count as hyperbolic it has to be larger in size than ε₂ in both, and no such range is 0.05 eV wide. Within that stretch it comes nearest at 6.32 eV, where ε is −0.48 + 4.5i at 6° from c and 0.42 + 4.7i along b.", "ε₁ only grazes zero at the plasmon of 23.73 eV, so a small change in ε₁ would remove that crossing. At energies just above the plasmon it stays under 0.02, and it turns negative again at 23.99 eV. It then stays negative to the spectrum's end, at 24.00 eV."]}, "run_times": {"this_property": ["r²SCAN single point with independent-particle optics (8 atoms, 512 k-points, 72 empty bands, k·p interpolation between the k-points): 2.5 min on 16 vCPUs (Intel Xeon)."]}}